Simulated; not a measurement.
{"material": "HfGe₂ on CdSe(10-10)", "family": "semiconductors under one contact", "design": {"semiconductor": "CdSe", "face": "(10-10)", "contact": "HfGe2"}, "name": "HfGe₂ on CdSe(10-10)", "semiconductor": "CdSe", "semiconductor_face": "(10-10)", "contact": "HfGe2", "contact_structure": "C49", "contact_space_group": "Cmcm", "spin": "none, so any magnetic order is left out", "terminating_element": null, "segregated_element": null, "method": "Periodic cells of alternating semiconductor and contact, each with two interfaces and its own orientation of the contact, which takes the strain. The learned potential PET-MAD chose each cell's endings and arrangement. Our DFT code then relaxed all but the semiconductor's middle in r²SCAN (PAW, 480 eV). A barrier joins r²SCAN's Fermi level to the bulk's HSE06 band edges through the electrostatic potential in that middle, with spin–orbit coupling in the valence edge. It and the interface energy are means of the cell's two interfaces. The interface energy is against the bulk semiconductor and the strained contact, whose strain energy is the learned potential's, at the chemical potentials given, which are in the middle of any range that is left free, and against the pure element for any added atoms. That with no reservoir has each cell at the potentials that favour it least, of those that the two crystals allow. A relaxation has settled once its forces are under 0.12 eV/Å and the next step promises under 0.03 eV, or once they are under 0.35 eV/Å and two steps have gained under 0.03 eV.", "check_against_measurements": {"summary": "The calculated electron barriers were compared with 84 published values, for cleanly laid metals and a few silicides on 16 semiconductors, and their difference between two semiconductors under one contact was 0.42 eV off (root mean square), or 0.38 eV without two partly finished cases. Diamond, SiC, GaN and ZnO were then set aside, as their barriers had been 0.6 to 1.2 eV off in separate checks of changing the contact, and on the other eleven it was 0.30 eV off, against 0.58 eV for predicting none, with barriers that were 0.16 eV too low on average, and nearly 0.4 eV on ZnS, ZnTe and CdTe. The difference between two contacts on one III–V crystal was worse than predicting none, and so was that between two nitrides or other such compounds on Si or Ge. On Ge, counting a later comparison, six of the seven contacts that were calculated under 0.35 eV measure 0.49 to 0.60. The ordered alloys, InAs, GaSb, AlSb, AlP, BP, BAs, BeTe, CdSe, the polar faces of CdS, compound contacts on any of these but Si and Ge, hole barriers, interface energies and the effect of changing the face are unchecked.", "properties": {"electron barrier": {"bar": "missed, with an error in a change of 0.42 eV, against a bar of 0.40 and 1.50 for predicting no change, once two partly finished cases are counted", "least_change_taken_as_resolved": "0.45 eV"}}, "failed": {"a barrier's change between two contacts on one III–V crystal": "an error in a change of 0.22 eV, against a bar of 0.40 and 0.17 for predicting no change", "a barrier's change between two nitrides or other such compounds on Si or Ge": "an error in a change of 0.36 eV, against a bar of 0.40 and 0.26 for predicting no change"}}, "notes": ["every interface is clean and at 0 K; the search lets the outer 3 to 4 Å of each crystal mix, which for a reactive metal can take up most or all of the contact, as that may be only 11 Å thick", "the search is short and can miss the lowest arrangement, and the barriers have no image lowering or band bending", "the k-mesh is shifted to leave out the zone's centre, so states at a band's very edge aren't sampled; a negative barrier means that the Fermi level lies in the band, and its size is rough", "VASP supplied the band edges' small steps from the k-mesh to the true extrema, and the spin–orbit shift"], "caution": "Some of these results are doubtful; see the notes after them.", "electron_barrier_eV": -0.48, "hole_barrier_eV": 1.89, "hse06_band_gap_eV": 1.41, "interface_energy_J_per_m2": -0.17, "interface_energy_with_no_reservoir_J_per_m2": 0.79, "values_are": "means over the cells", "cells_without_a_result": 0, "barrier_standard_error_eV": 0.15, "barrier_standard_error_is": "from the difference between a cell's two interfaces", "chemical_potentials_against_the_elements_eV": {"Cd": -0.76, "Se": -0.76, "Hf": -0.72, "Ge": -0.36}, "cells": [{"contact_face": "(010)", "contact_strains_percent": [-0.8, -6.3], "area_angstrom2": 92.4, "formula": "Cd36Ge56Hf36Se43", "electron_barrier_eV": -0.48, "hole_barrier_eV": 1.9, "interface_energy_J_per_m2": -0.18, "rough_electron_barriers_at_the_semiconductors_upper_and_lower_faces_from_the_field_in_its_middle_eV": [-0.18, -0.79], "depth_of_the_deepest_atom_whose_bonding_differs_from_the_bulks_angstrom": 4.3, "k_mesh": [4, 2, 1], "largest_force_eV_per_angstrom": 0.038, "relaxation_settled": true, "thickest_mixed_layer_angstrom": 0.7, "contact_atoms": 92, "contact_atoms_over_3.6_angstrom_from_the_semiconductors": 70, "structure_from_the_learned_potential": {"lattice_angstrom": [[4.346, 7.089, 0.0], [-8.692, 7.089, 0.0], [0.294, 2.252, 42.344]], "species": ["Ge", "Ge", "Ge", "Ge", "Ge", "Ge", "Ge", "Ge", "Ge", "Ge", "Ge", "Ge", "Ge", "Ge", "Hf", "Hf", "Hf", "Hf", "Hf", "Hf", "Hf", "Se", "Se", "Se", "Se", "Se", "Se", "Se", "Cd", "Cd", "Cd", "Se", "Se", "Se", "Cd", "Cd", "Cd", "Cd", "Se", "Cd", "Se", "Cd", "Se", "Cd", "Se", "Cd", "Se", "Cd", "Se", "Cd", "Se", "Cd", "Se", "Cd", "Se", "Cd", "Se", "Cd", "Se", "Cd", "Se", "Cd", "Se", "Cd", "Se", "Cd", "Se", "Cd", "Se", "Cd", "Se", "Cd", "Se", "Cd", "Se", "Cd", "Se", "Cd", "Se", "Cd", "Se", "Cd", "Se", "Cd", "Se", "Se", "Se", "Se", "Cd", "Cd", "Cd", "Cd", "Cd", "Hf", "Cd", "Se", "Se", "Se", "Se", "Se", "Se", "Hf", "Hf", "Hf", "Hf", "Hf", "Hf", "Hf", "Ge", "Ge", "Ge", "Ge", "Ge", "Ge", "Ge", "Ge", "Ge", "Ge", "Ge", "Ge", "Ge", "Ge", "Hf", "Hf", "Hf", "Hf", "Hf", "Hf", "Hf", "Ge", "Ge", "Ge", "Ge", "Ge", "Ge", "Ge", "Ge", "Ge", "Ge", "Ge", "Ge", "Ge", "Ge", "Hf", "Hf", "Hf", "Hf", "Hf", "Hf", "Hf", "Ge", "Ge", "Ge", "Ge", "Ge", "Ge", "Ge", "Ge", "Ge", "Ge", "Ge", "Ge", "Ge", "Ge", "Hf", "Hf", "Hf", "Hf", "Hf", "Hf", "Hf"], "cartesian_positions_angstrom": [[-8.211, 7.878, -15.887], [-3.242, 6.855, -15.885], [-6.349, 4.835, -15.882], [1.72, 5.853, -15.88], [-0.139, 8.887, -15.882], [-1.38, 3.824, -15.88], [-5.102, 9.901, -15.873], [-4.486, 12.434, -15.863], [-5.723, 7.367, -15.864], [1.104, 3.322, -15.861], [-2.002, 1.295, -15.858], [-0.76, 6.357, -15.858], [-3.864, 4.33, -15.857], [-2.621, 9.392, -15.857], [-7.281, 6.363, -13.738], [-6.042, 11.436, -13.736], [-4.152, 8.353, -13.738], [-1.07, 10.399, -13.737], [-2.304, 5.345, -13.732], [0.777, 7.374, -13.729], [-0.449, 2.301, -13.723], [-6.616, 8.91, -12.662], [3.248, 6.851, -12.618], [-3.548, 10.925, -12.598], [-2.936, 2.823, -12.597], [-4.803, 5.829, -12.593], [0.155, 4.832, -12.584], [-1.693, 7.875, -12.586], [-6.953, 5.497, -10.526], [-8.04, 8.039, -10.374], [-1.002, 3.057, -10.318], [-2.13, 4.392, -8.273], [2.179, 4.253, -8.437], [-2.159, 11.29, -8.207], [-6.62, 6.895, -7.996], [-2.184, 6.9, -7.65], [2.231, 6.672, -7.658], [0.062, 10.679, -6.895], [0.065, 7.979, -6.947], [-4.441, 10.686, -6.919], [-4.436, 7.956, -6.947], [0.1, 3.648, -6.912], [-0.036, 0.919, -6.843], [0.0, 7.088, -4.391], [0.0, 4.424, -4.391], [-4.346, 7.088, -4.391], [-4.346, 4.424, -4.391], [-4.346, 14.177, -4.391], [-4.346, 11.513, -4.391], [-2.173, 3.544, -3.136], [2.173, 7.968, -3.136], [-2.173, 10.633, -3.136], [-2.173, 7.968, -3.136], [-6.519, 10.633, -3.136], [-6.519, 7.968, -3.136], [2.173, 7.088, -0.627], [2.173, 4.424, -0.627], [-2.173, 7.088, -0.627], [-2.173, 4.424, -0.627], [-6.519, 7.088, -0.627], [-2.173, 11.513, -0.627], [0.0, 3.544, 0.627], [0.0, 0.879, 0.627], [0.0, 10.633, 0.627], [0.0, 7.968, 0.627], [-4.346, 10.633, 0.627], [-4.346, 7.968, 0.627], [-4.346, 14.177, 3.136], [-4.346, 11.513, 3.136], [0.0, 7.088, 3.136], [0.0, 4.424, 3.136], [-4.346, 7.088, 3.136], [-4.346, 4.424, 3.136], [-6.519, 10.633, 4.391], [-6.519, 7.968, 4.391], [-2.173, 3.544, 4.391], [2.173, 7.968, 4.391], [-2.173, 10.633, 4.391], [-2.173, 7.968, 4.391], [-6.483, 7.035, 6.842], [-2.248, 11.467, 6.967], [2.18, 6.922, 6.797], [2.081, 4.293, 6.955], [-2.184, 7.08, 6.83], [-1.988, 4.426, 6.999], [0.019, 8.149, 7.988], [-4.311, 7.902, 8.101], [-0.027, 0.629, 8.085], [-4.286, 3.761, 7.98], [0.047, 3.259, 8.341], [-4.41, 10.643, 8.38], [-4.291, 13.179, 10.186], [-3.694, 6.842, 10.477], [-0.288, 8.502, 10.53], [-5.631, 10.928, 10.973], [0.555, 3.051, 11.061], [-4.102, 3.971, 11.03], [-1.087, 6.095, 11.087], [-6.288, 6.954, 11.149], [-2.762, 9.323, 11.206], [2.133, 7.931, 11.224], [-6.976, 8.624, 13.14], [-0.149, 4.57, 13.183], [-5.121, 5.512, 13.164], [1.121, 9.596, 13.243], [-2.006, 7.6, 13.235], [2.905, 6.625, 13.415], [-3.819, 10.546, 13.426], [-3.284, 13.133, 13.708], [2.356, 4.054, 13.826], [-4.511, 8.032, 13.924], [-2.633, 5.054, 13.944], [-0.736, 2.051, 13.98], [0.43, 7.09, 14.013], [-1.326, 10.11, 14.016], [-6.09, 7.051, 15.598], [-4.792, 12.16, 15.636], [0.799, 3.061, 15.682], [2.023, 8.109, 15.723], [-2.949, 9.089, 15.713], [-1.102, 6.07, 15.73], [-4.167, 4.052, 15.732], [-5.43, 9.602, 16.512], [1.407, 5.571, 16.541], [-0.463, 8.604, 16.551], [-2.325, 11.631, 16.53], [0.16, 0.514, 16.528], [-1.692, 3.54, 16.541], [-3.592, 6.579, 16.529], [-6.979, 8.599, 18.693], [-0.148, 4.551, 18.71], [-2.016, 7.588, 18.71], [-3.877, 10.624, 18.689], [2.956, 6.576, 18.698], [1.093, 9.616, 18.714], [-5.123, 5.564, 18.702], [-4.5, 8.097, 18.723], [2.336, 4.043, 18.722], [0.471, 7.083, 18.735], [-1.394, 10.125, 18.733], [-3.256, 13.16, 18.72], [-0.769, 2.019, 18.732], [-2.635, 5.062, 18.735], [-6.051, 7.081, 20.898], [0.781, 3.028, 20.898], [-1.084, 6.069, 20.902], [-2.948, 9.108, 20.897], [-4.808, 12.143, 20.894], [2.022, 8.092, 20.902], [-4.188, 4.044, 20.901], [-5.429, 9.612, 21.73], [1.402, 5.56, 21.73], [-0.463, 8.601, 21.73], [-2.326, 11.638, 21.729], [0.16, 0.496, 21.73], [-1.703, 3.536, 21.731], [-3.568, 6.576, 21.73], [-6.986, 8.608, 23.461], [-0.156, 4.558, 23.461], [-2.02, 7.596, 23.46], [-3.882, 10.634, 23.462], [2.948, 6.583, 23.461], [1.085, 9.621, 23.46], [-5.124, 5.57, 23.461], [2.327, 4.052, 24.3], [0.464, 7.089, 24.298], [-1.398, 10.126, 24.296], [-3.262, 13.164, 24.3], [-0.778, 2.026, 24.299], [-2.64, 5.064, 24.3], [-4.504, 8.1, 24.298]]}, "structure_relaxed_in_r2scan": {"lattice_angstrom": [[4.346, 7.089, 0.0], [-8.692, 7.089, 0.0], [0.287, 2.263, 42.379]], "species": ["Ge", "Ge", "Ge", "Ge", "Ge", "Ge", "Ge", "Ge", "Ge", "Ge", "Ge", "Ge", "Ge", "Ge", "Hf", "Hf", "Hf", "Hf", "Hf", "Hf", "Hf", "Se", "Se", "Se", "Se", "Se", "Se", "Se", "Cd", "Cd", "Cd", "Se", "Se", "Se", "Cd", "Cd", "Cd", "Cd", "Se", "Cd", "Se", "Cd", "Se", "Cd", "Se", "Cd", "Se", "Cd", "Se", "Cd", "Se", "Cd", "Se", "Cd", "Se", "Cd", "Se", "Cd", "Se", "Cd", "Se", "Cd", "Se", "Cd", "Se", "Cd", "Se", "Cd", "Se", "Cd", "Se", "Cd", "Se", "Cd", "Se", "Cd", "Se", "Cd", "Se", "Cd", "Se", "Cd", "Se", "Cd", "Se", "Se", "Se", "Se", "Cd", "Cd", "Cd", "Cd", "Cd", "Hf", "Cd", "Se", "Se", "Se", "Se", "Se", "Se", "Hf", "Hf", "Hf", "Hf", "Hf", "Hf", "Hf", "Ge", "Ge", "Ge", "Ge", "Ge", "Ge", "Ge", "Ge", "Ge", "Ge", "Ge", "Ge", "Ge", "Ge", "Hf", "Hf", "Hf", "Hf", "Hf", "Hf", "Hf", "Ge", "Ge", "Ge", "Ge", "Ge", "Ge", "Ge", "Ge", "Ge", "Ge", "Ge", "Ge", "Ge", "Ge", "Hf", "Hf", "Hf", "Hf", "Hf", "Hf", "Hf", "Ge", "Ge", "Ge", "Ge", "Ge", "Ge", "Ge", "Ge", "Ge", "Ge", "Ge", "Ge", "Ge", "Ge", "Hf", "Hf", "Hf", "Hf", "Hf", "Hf", "Hf"], "cartesian_positions_angstrom": [[-8.202, 7.862, -15.882], [-3.235, 6.836, -15.894], [-6.34, 4.818, -15.884], [1.73, 5.836, -15.884], [-0.131, 8.876, -15.886], [-1.37, 3.809, -15.882], [-5.092, 9.884, -15.879], [-4.477, 12.419, -15.862], [-5.716, 7.35, -15.866], [1.113, 3.302, -15.862], [-1.992, 1.275, -15.862], [-0.747, 6.34, -15.867], [-3.855, 4.315, -15.865], [-2.615, 9.376, -15.87], [-7.277, 6.344, -13.736], [-6.028, 11.421, -13.745], [-4.14, 8.337, -13.76], [-1.074, 10.387, -13.757], [-2.286, 5.33, -13.756], [0.793, 7.362, -13.748], [-0.437, 2.277, -13.741], [-6.596, 8.896, -12.653], [3.252, 6.823, -12.584], [-3.547, 10.888, -12.584], [-2.938, 2.804, -12.588], [-4.774, 5.818, -12.58], [0.167, 4.824, -12.566], [-1.681, 7.854, -12.573], [-6.91, 5.552, -10.634], [-7.97, 8.153, -10.352], [-1.021, 3.128, -10.426], [-2.143, 4.408, -8.284], [2.167, 4.286, -8.389], [-2.173, 11.349, -8.227], [-6.636, 6.988, -8.13], [-2.214, 6.917, -7.659], [2.207, 6.701, -7.612], [0.026, 10.713, -6.931], [0.028, 8.005, -6.928], [-4.411, 10.69, -6.944], [-4.455, 7.972, -6.923], [0.06, 3.636, -6.928], [-0.056, 0.94, -6.81], [0.0, 7.088, -4.391], [0.0, 4.424, -4.391], [-4.346, 7.088, -4.391], [-4.346, 4.424, -4.391], [-4.346, 14.177, -4.391], [-4.346, 11.513, -4.391], [-2.173, 3.544, -3.136], [2.173, 7.968, -3.136], [-2.173, 10.633, -3.136], [-2.173, 7.968, -3.136], [-6.519, 10.633, -3.136], [-6.519, 7.968, -3.136], [2.173, 7.088, -0.627], [2.173, 4.424, -0.627], [-2.173, 7.088, -0.627], [-2.173, 4.424, -0.627], [-6.519, 7.088, -0.627], [-2.173, 11.513, -0.627], [0.0, 3.544, 0.627], [0.0, 0.879, 0.627], [0.0, 10.633, 0.627], [0.0, 7.968, 0.627], [-4.346, 10.633, 0.627], [-4.346, 7.968, 0.627], [-4.346, 14.177, 3.136], [-4.346, 11.513, 3.136], [0.0, 7.088, 3.136], [0.0, 4.424, 3.136], [-4.346, 7.088, 3.136], [-4.346, 4.424, 3.136], [-6.519, 10.633, 4.391], [-6.519, 7.968, 4.391], [-2.173, 3.544, 4.391], [2.173, 7.968, 4.391], [-2.173, 10.633, 4.391], [-2.173, 7.968, 4.391], [-6.465, 7.032, 6.877], [-2.213, 11.468, 6.945], [2.207, 6.941, 6.835], [2.106, 4.315, 6.916], [-2.16, 7.101, 6.87], [-2.002, 4.437, 6.969], [0.047, 8.123, 7.978], [-4.301, 7.958, 8.062], [-0.001, 0.682, 8.078], [-4.273, 3.729, 8.034], [0.061, 3.316, 8.315], [-4.382, 10.736, 8.449], [-4.413, 13.217, 10.235], [-3.754, 6.946, 10.498], [-0.322, 8.518, 10.547], [-5.555, 10.864, 11.042], [0.556, 3.098, 11.018], [-4.013, 3.964, 10.981], [-1.153, 6.112, 11.024], [-6.333, 6.925, 11.134], [-2.768, 9.405, 11.195], [2.101, 7.89, 11.203], [-7.001, 8.643, 13.106], [-0.145, 4.586, 13.087], [-5.126, 5.507, 13.111], [1.108, 9.574, 13.18], [-2.022, 7.599, 13.21], [2.904, 6.618, 13.393], [-3.838, 10.561, 13.456], [-3.29, 13.144, 13.674], [2.334, 4.053, 13.836], [-4.527, 8.036, 13.876], [-2.635, 5.038, 13.914], [-0.744, 2.053, 13.99], [0.417, 7.084, 13.963], [-1.331, 10.103, 13.973], [-6.085, 7.056, 15.602], [-4.793, 12.167, 15.665], [0.786, 3.05, 15.721], [2.015, 8.105, 15.741], [-2.954, 9.078, 15.733], [-1.094, 6.065, 15.732], [-4.174, 4.041, 15.726], [-5.436, 9.592, 16.527], [1.398, 5.566, 16.542], [-0.47, 8.604, 16.561], [-2.324, 11.631, 16.531], [0.165, 0.52, 16.551], [-1.702, 3.528, 16.562], [-3.583, 6.58, 16.526], [-6.982, 8.596, 18.714], [-0.152, 4.551, 18.725], [-2.02, 7.59, 18.72], [-3.88, 10.622, 18.705], [2.953, 6.575, 18.713], [1.087, 9.612, 18.731], [-5.122, 5.564, 18.714], [-4.505, 8.096, 18.728], [2.331, 4.037, 18.727], [0.467, 7.076, 18.739], [-1.394, 10.13, 18.736], [-3.256, 13.154, 18.727], [-0.772, 2.012, 18.743], [-2.639, 5.062, 18.734], [-6.051, 7.082, 20.914], [0.78, 3.031, 20.916], [-1.087, 6.067, 20.917], [-2.949, 9.109, 20.912], [-4.809, 12.144, 20.904], [2.018, 8.09, 20.921], [-4.19, 4.045, 20.917], [-5.43, 9.615, 21.742], [1.401, 5.559, 21.743], [-0.466, 8.6, 21.745], [-2.328, 11.641, 21.741], [0.158, 0.496, 21.74], [-1.705, 3.537, 21.744], [-3.569, 6.577, 21.74], [-6.984, 8.603, 23.481], [-0.152, 4.55, 23.486], [-2.016, 7.59, 23.486], [-3.88, 10.63, 23.487], [2.952, 6.574, 23.486], [1.09, 9.614, 23.487], [-5.121, 5.566, 23.483], [2.33, 4.043, 24.32], [0.47, 7.082, 24.314], [-1.394, 10.123, 24.309], [-3.259, 13.161, 24.318], [-0.773, 2.019, 24.317], [-2.636, 5.058, 24.315], [-4.502, 8.097, 24.312]]}}, {"contact_face": "(010)", "contact_strains_percent": [-1.6, -5.5], "area_angstrom2": 92.4, "formula": "Cd36Ge56Hf36Se43", "electron_barrier_eV": -0.47, "hole_barrier_eV": 1.89, "interface_energy_J_per_m2": -0.16, "depth_of_the_deepest_atom_whose_bonding_differs_from_the_bulks_angstrom": 4.4, "k_mesh": [4, 2, 1], "largest_force_eV_per_angstrom": 0.181, "relaxation_settled": true, "thickest_mixed_layer_angstrom": 0.2, "contact_atoms": 92, "contact_atoms_over_3.6_angstrom_from_the_semiconductors": 70, "structure_from_the_learned_potential": {"lattice_angstrom": [[4.346, 7.089, 0.0], [-8.692, 7.089, 0.0], [0.696, -0.175, 42.442]], "species": ["Ge", "Ge", "Ge", "Ge", "Ge", "Ge", "Ge", "Ge", "Ge", "Ge", "Ge", "Ge", "Ge", "Ge", "Hf", "Hf", "Hf", "Hf", "Hf", "Hf", "Hf", "Se", "Se", "Se", "Se", "Se", "Se", "Se", "Cd", "Cd", "Cd", "Cd", "Se", "Se", "Se", "Cd", "Cd", "Cd", "Se", "Cd", "Se", "Cd", "Se", "Cd", "Se", "Cd", "Se", "Cd", "Se", "Cd", "Se", "Cd", "Se", "Cd", "Se", "Cd", "Se", "Cd", "Se", "Cd", "Se", "Cd", "Se", "Cd", "Se", "Cd", "Se", "Cd", "Se", "Cd", "Se", "Cd", "Se", "Cd", "Se", "Cd", "Se", "Cd", "Se", "Cd", "Se", "Cd", "Se", "Cd", "Se", "Se", "Cd", "Cd", "Se", "Cd", "Se", "Cd", "Se", "Cd", "Se", "Se", "Cd", "Se", "Hf", "Se", "Se", "Ge", "Hf", "Hf", "Hf", "Hf", "Hf", "Hf", "Hf", "Ge", "Ge", "Ge", "Ge", "Ge", "Ge", "Ge", "Ge", "Ge", "Ge", "Ge", "Ge", "Ge", "Hf", "Hf", "Hf", "Hf", "Hf", "Hf", "Hf", "Ge", "Ge", "Ge", "Ge", "Ge", "Ge", "Ge", "Ge", "Ge", "Ge", "Ge", "Ge", "Ge", "Ge", "Hf", "Hf", "Hf", "Hf", "Hf", "Hf", "Hf", "Ge", "Ge", "Ge", "Ge", "Ge", "Ge", "Ge", "Ge", "Ge", "Ge", "Ge", "Ge", "Ge", "Ge", "Hf", "Hf", "Hf", "Hf", "Hf", "Hf", "Hf"], "cartesian_positions_angstrom": [[1.202, 7.694, -15.936], [-6.877, 6.691, -15.938], [-0.662, 10.737, -15.936], [-3.766, 8.709, -15.931], [-1.906, 5.669, -15.931], [-5.631, 11.747, -15.922], [-0.043, 2.636, -15.918], [-4.391, 6.179, -15.916], [-1.279, 8.202, -15.912], [-3.15, 11.243, -15.908], [-2.522, 3.143, -15.906], [-6.249, 9.219, -15.9], [0.576, 5.165, -15.898], [3.681, 7.192, -15.898], [-2.833, 7.179, -13.791], [-5.96, 5.184, -13.792], [0.302, 9.215, -13.789], [2.115, 6.171, -13.77], [-7.804, 8.208, -13.77], [-4.69, 10.22, -13.751], [-0.99, 4.163, -13.735], [-2.169, 9.724, -12.718], [-5.322, 7.677, -12.666], [-3.511, 4.675, -12.663], [1.514, 3.645, -12.651], [-4.089, 12.767, -12.644], [-0.356, 6.712, -12.639], [-1.596, 1.598, -12.635], [-1.286, 4.136, -10.771], [-5.16, 10.664, -10.511], [-3.126, 8.798, -10.272], [-2.206, 7.016, -8.492], [2.198, 4.358, -8.244], [-2.199, 11.339, -8.33], [-2.16, 4.344, -8.273], [2.153, 6.83, -7.507], [-6.478, 6.67, -7.536], [-0.066, 10.613, -6.915], [-0.101, 7.922, -6.939], [-4.308, 10.595, -6.876], [-4.325, 7.92, -6.866], [-0.02, 3.625, -6.904], [0.038, 0.916, -6.93], [0.0, 7.088, -4.391], [0.0, 4.424, -4.391], [-4.346, 7.088, -4.391], [-4.346, 4.424, -4.391], [-4.346, 14.177, -4.391], [-4.346, 11.513, -4.391], [-2.173, 3.544, -3.136], [2.173, 7.968, -3.136], [-2.173, 10.633, -3.136], [-2.173, 7.968, -3.136], [-6.519, 10.633, -3.136], [-6.519, 7.968, -3.136], [2.173, 7.088, -0.627], [2.173, 4.424, -0.627], [-2.173, 7.088, -0.627], [-2.173, 4.424, -0.627], [-6.519, 7.088, -0.627], [-2.173, 11.513, -0.627], [0.0, 3.544, 0.627], [0.0, 0.879, 0.627], [0.0, 10.633, 0.627], [0.0, 7.968, 0.627], [-4.346, 10.633, 0.627], [-4.346, 7.968, 0.627], [-4.346, 14.177, 3.136], [-4.346, 11.513, 3.136], [0.0, 7.088, 3.136], [0.0, 4.424, 3.136], [-4.346, 7.088, 3.136], [-4.346, 4.424, 3.136], [-6.519, 10.633, 4.391], [-6.519, 7.968, 4.391], [-2.173, 3.544, 4.391], [2.173, 7.968, 4.391], [-2.173, 10.633, 4.391], [-2.173, 7.968, 4.391], [-6.49, 7.078, 6.878], [-2.164, 11.483, 6.988], [2.384, 7.064, 6.819], [2.208, 4.414, 6.954], [-2.345, 7.059, 6.856], [-2.362, 4.405, 6.938], [0.023, 7.914, 7.676], [-0.093, 3.483, 7.819], [-4.328, 10.449, 8.04], [0.094, 0.9, 8.18], [-4.434, 3.385, 8.331], [-4.416, 7.83, 8.373], [0.303, 6.544, 9.814], [-0.555, 4.181, 10.541], [0.273, 1.486, 10.81], [-4.367, 10.672, 10.884], [-1.946, 7.735, 10.941], [-2.879, 5.269, 11.032], [-0.221, 10.412, 11.073], [-4.507, 8.072, 11.193], [-6.513, 6.456, 11.175], [2.189, 7.436, 11.314], [-6.359, 10.504, 12.423], [-5.211, 5.079, 13.192], [0.994, 9.041, 13.244], [-0.149, 3.975, 13.283], [-7.034, 8.085, 13.464], [2.821, 5.95, 13.486], [-2.112, 7.116, 13.516], [-4.045, 10.149, 13.651], [-2.679, 4.5, 13.88], [-4.566, 7.586, 13.927], [0.348, 6.523, 13.957], [-0.848, 1.488, 13.921], [-1.484, 9.659, 13.956], [-3.334, 12.636, 14.008], [1.344, 4.827, 15.532], [-5.637, 9.163, 15.624], [-3.679, 5.99, 15.691], [-1.848, 2.952, 15.709], [-0.595, 8.056, 15.753], [-8.664, 7.037, 15.768], [-2.424, 11.096, 15.828], [-6.151, 6.558, 16.595], [-4.919, 11.606, 16.607], [0.617, 2.446, 16.597], [1.869, 7.483, 16.576], [-1.171, 5.484, 16.536], [0.048, 10.573, 16.587], [-3.111, 8.536, 16.572], [-4.62, 7.536, 18.76], [-3.371, 12.604, 18.765], [-6.487, 10.564, 18.754], [-0.904, 1.441, 18.763], [0.343, 6.501, 18.737], [-2.751, 4.489, 18.75], [-1.517, 9.555, 18.748], [-5.234, 5.008, 18.783], [-4.003, 10.064, 18.775], [-7.103, 8.044, 18.788], [2.824, 6.004, 18.779], [-0.274, 3.982, 18.768], [0.966, 9.041, 18.772], [-2.137, 7.02, 18.748], [-3.688, 6.008, 20.953], [-2.447, 11.071, 20.951], [-5.554, 9.047, 20.963], [-4.313, 14.11, 20.961], [1.273, 4.993, 20.958], [-1.83, 2.968, 20.953], [-0.588, 8.028, 20.942], [-6.172, 6.515, 21.771], [-4.932, 11.578, 21.767], [0.653, 2.464, 21.77], [1.893, 7.525, 21.768], [-1.208, 5.501, 21.768], [0.034, 10.563, 21.765], [-3.067, 8.54, 21.766], [-5.247, 4.99, 23.52], [-4.005, 10.056, 23.521], [-7.109, 8.031, 23.524], [2.824, 6.003, 23.522], [-0.278, 3.978, 23.524], [0.962, 9.041, 23.52], [-2.142, 7.017, 23.521], [-3.386, 12.587, 24.346], [-6.488, 10.561, 24.354], [-0.899, 1.447, 24.348], [0.341, 6.508, 24.345], [-2.762, 4.485, 24.342], [-1.522, 9.548, 24.345], [-4.626, 7.526, 24.344]]}, "structure_relaxed_in_r2scan": {"lattice_angstrom": [[4.346, 7.089, 0.0], [-8.692, 7.089, 0.0], [0.681, -0.152, 42.498]], "species": ["Ge", "Ge", "Ge", "Ge", "Ge", "Ge", "Ge", "Ge", "Ge", "Ge", "Ge", "Ge", "Ge", "Ge", "Hf", "Hf", "Hf", "Hf", "Hf", "Hf", "Hf", "Se", "Se", "Se", "Se", "Se", "Se", "Se", "Cd", "Cd", "Cd", "Cd", "Se", "Se", "Se", "Cd", "Cd", "Cd", "Se", "Cd", "Se", "Cd", "Se", "Cd", "Se", "Cd", "Se", "Cd", "Se", "Cd", "Se", "Cd", "Se", "Cd", "Se", "Cd", "Se", "Cd", "Se", "Cd", "Se", "Cd", "Se", "Cd", "Se", "Cd", "Se", "Cd", "Se", "Cd", "Se", "Cd", "Se", "Cd", "Se", "Cd", "Se", "Cd", "Se", "Cd", "Se", "Cd", "Se", "Cd", "Se", "Se", "Cd", "Cd", "Se", "Cd", "Se", "Cd", "Se", "Cd", "Se", "Se", "Cd", "Se", "Hf", "Se", "Se", "Ge", "Hf", "Hf", "Hf", "Hf", "Hf", "Hf", "Hf", "Ge", "Ge", "Ge", "Ge", "Ge", "Ge", "Ge", "Ge", "Ge", "Ge", "Ge", "Ge", "Ge", "Hf", "Hf", "Hf", "Hf", "Hf", "Hf", "Hf", "Ge", "Ge", "Ge", "Ge", "Ge", "Ge", "Ge", "Ge", "Ge", "Ge", "Ge", "Ge", "Ge", "Ge", "Hf", "Hf", "Hf", "Hf", "Hf", "Hf", "Hf", "Ge", "Ge", "Ge", "Ge", "Ge", "Ge", "Ge", "Ge", "Ge", "Ge", "Ge", "Ge", "Ge", "Ge", "Hf", "Hf", "Hf", "Hf", "Hf", "Hf", "Hf"], "cartesian_positions_angstrom": [[1.216, 7.684, -15.964], [-6.863, 6.683, -15.958], [-0.65, 10.728, -15.962], [-3.753, 8.698, -15.956], [-1.889, 5.662, -15.951], [-5.616, 11.737, -15.952], [-0.031, 2.626, -15.941], [-4.375, 6.166, -15.936], [-1.267, 8.194, -15.934], [-3.137, 11.231, -15.933], [-2.511, 3.138, -15.927], [-6.239, 9.214, -15.925], [0.592, 5.148, -15.918], [3.696, 7.183, -15.924], [-2.82, 7.165, -13.811], [-5.947, 5.168, -13.825], [0.317, 9.206, -13.823], [2.132, 6.165, -13.805], [-7.79, 8.205, -13.798], [-4.676, 10.218, -13.795], [-0.98, 4.151, -13.746], [-2.152, 9.716, -12.736], [-5.308, 7.663, -12.662], [-3.505, 4.661, -12.676], [1.536, 3.641, -12.665], [-4.076, 12.756, -12.637], [-0.334, 6.706, -12.647], [-1.579, 1.583, -12.634], [-1.264, 4.168, -10.753], [-5.194, 10.614, -10.514], [-3.164, 8.757, -10.339], [-2.215, 7.006, -8.545], [2.191, 4.405, -8.238], [-2.196, 11.381, -8.318], [-2.177, 4.34, -8.225], [2.137, 6.89, -7.549], [-6.46, 6.711, -7.54], [-0.068, 10.621, -6.936], [-0.126, 7.931, -6.925], [-4.315, 10.616, -6.911], [-4.305, 7.944, -6.855], [-0.012, 3.645, -6.922], [0.037, 0.934, -6.914], [0.0, 7.088, -4.391], [0.0, 4.424, -4.391], [-4.346, 7.088, -4.391], [-4.346, 4.424, -4.391], [-4.346, 14.177, -4.391], [-4.346, 11.513, -4.391], [-2.173, 3.544, -3.136], [2.173, 7.968, -3.136], [-2.173, 10.633, -3.136], [-2.173, 7.968, -3.136], [-6.519, 10.633, -3.136], [-6.519, 7.968, -3.136], [2.173, 7.088, -0.627], [2.173, 4.424, -0.627], [-2.173, 7.088, -0.627], [-2.173, 4.424, -0.627], [-6.519, 7.088, -0.627], [-2.173, 11.513, -0.627], [0.0, 3.544, 0.627], [0.0, 0.879, 0.627], [0.0, 10.633, 0.627], [0.0, 7.968, 0.627], [-4.346, 10.633, 0.627], [-4.346, 7.968, 0.627], [-4.346, 14.177, 3.136], [-4.346, 11.513, 3.136], [0.0, 7.088, 3.136], [0.0, 4.424, 3.136], [-4.346, 7.088, 3.136], [-4.346, 4.424, 3.136], [-6.519, 10.633, 4.391], [-6.519, 7.968, 4.391], [-2.173, 3.544, 4.391], [2.173, 7.968, 4.391], [-2.173, 10.633, 4.391], [-2.173, 7.968, 4.391], [-6.518, 7.046, 6.899], [-2.142, 11.458, 6.958], [2.391, 7.019, 6.825], [2.242, 4.372, 6.94], [-2.304, 7.04, 6.872], [-2.32, 4.389, 6.915], [0.048, 7.964, 7.618], [-0.064, 3.417, 7.816], [-4.269, 10.457, 8.135], [0.074, 0.84, 8.202], [-4.402, 3.426, 8.366], [-4.403, 7.814, 8.278], [0.342, 6.547, 9.739], [-0.411, 4.165, 10.466], [0.22, 1.461, 10.933], [-4.399, 10.617, 10.846], [-1.922, 7.666, 10.864], [-2.778, 5.171, 11.041], [-0.249, 10.446, 11.064], [-4.447, 8.055, 11.116], [-6.472, 6.482, 11.163], [2.138, 7.435, 11.322], [-6.461, 10.596, 12.886], [-5.239, 5.083, 13.206], [0.986, 9.076, 13.24], [-0.248, 3.979, 13.289], [-7.066, 8.062, 13.499], [2.84, 6.035, 13.5], [-2.146, 7.112, 13.48], [-4.037, 10.127, 13.593], [-2.73, 4.517, 13.863], [-4.59, 7.574, 13.941], [0.321, 6.538, 13.948], [-0.859, 1.517, 13.946], [-1.496, 9.657, 13.971], [-3.363, 12.614, 14.035], [1.34, 4.834, 15.52], [-5.622, 9.158, 15.644], [-3.683, 6.005, 15.753], [-1.862, 2.971, 15.771], [-0.608, 8.069, 15.784], [-8.668, 7.032, 15.832], [-2.431, 11.101, 15.869], [-6.166, 6.56, 16.64], [-4.92, 11.601, 16.632], [0.609, 2.456, 16.62], [1.87, 7.507, 16.592], [-1.169, 5.501, 16.552], [0.033, 10.574, 16.636], [-3.113, 8.548, 16.612], [-4.624, 7.542, 18.796], [-3.38, 12.605, 18.797], [-6.491, 10.571, 18.785], [-0.904, 1.456, 18.785], [0.336, 6.514, 18.764], [-2.759, 4.501, 18.781], [-1.52, 9.561, 18.796], [-5.24, 5.012, 18.814], [-4.006, 10.068, 18.802], [-7.108, 8.053, 18.809], [2.818, 6.014, 18.79], [-0.279, 3.997, 18.784], [0.961, 9.043, 18.799], [-2.141, 7.023, 18.778], [-3.691, 6.015, 20.985], [-2.45, 11.081, 20.996], [-5.557, 9.058, 20.989], [-4.318, 14.12, 20.988], [1.27, 5.003, 20.98], [-1.836, 2.976, 20.979], [-0.588, 8.039, 20.98], [-6.177, 6.524, 21.779], [-4.937, 11.589, 21.78], [0.648, 2.472, 21.779], [1.892, 7.534, 21.78], [-1.21, 5.509, 21.78], [0.032, 10.572, 21.787], [-3.072, 8.547, 21.78], [-5.247, 5.005, 23.558], [-4.004, 10.07, 23.556], [-7.11, 8.044, 23.555], [2.824, 6.017, 23.557], [-0.28, 3.991, 23.555], [0.964, 9.051, 23.556], [-2.141, 7.028, 23.554], [-3.387, 12.601, 24.367], [-6.489, 10.574, 24.373], [-0.897, 1.46, 24.371], [0.34, 6.521, 24.369], [-2.764, 4.495, 24.365], [-1.519, 9.563, 24.362], [-4.625, 7.537, 24.363]]}}], "notes_on_the_results": {"notes": ["in cells 1 and 2 the two interfaces together are rich in the semiconductor's anions, as the search could choose among a face's endings and add atoms; a real contact with fewer to draw on could have another barrier", "at electron barriers under 0.16 eV the Fermi level is inside r²SCAN's own conduction band, whose electrons may hold the barrier up", "a negative interface energy may mean that the two crystals gain by reacting, or may come from where a free chemical potential was put in its range. The barrier is that of the arrangements found, and another search could give a different one", "the search could add or remove atoms at the chemical potentials given, as if from a reservoir, and the interface energy includes what that gained; had the two crystals been their only source, with pure elements left over, the same cells would give 0.79 J/m², or less if those elements reacted in turn", "the calculated gap is 0.2 to 0.4 eV narrower than the measured one"]}, "run_times": ["structure search with the learned potential PET-MAD, 3 runs (140 to 171 atoms): 866 to 1,052 s each on 16 vCPUs (AMD EPYC).", "r²SCAN relaxation in our DFT code, 2 runs (171 atoms): 397 to 464 s each on 60 vCPUs (AMD EPYC).", "r²SCAN single point in our DFT code (171 atoms): 542 s on 60 vCPUs (AMD EPYC).", "r²SCAN single point in our DFT code (171 atoms): 407 s on 60 vCPUs (AMD EPYC)."]}